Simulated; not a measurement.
{"material": "amorphous B₀.₆Hf₀.₄O₁.₇ on 4H-SiC", "family": "amorphous insulators on GaN and silicon carbide", "design": {"channel": "4H-SiC", "host": "B", "guest": "Hf", "share": 0.4, "nitrogen": 0}, "what": "one cell of amorphous B₀.₆Hf₀.₄O₁.₇", "formula": "Hf17B26O73", "method": "Quenched from the melt with the learned potential PET-MAD, which also gave the vibrations, and relaxed with its cell in r²SCAN (our DFT code). The gap with vibrations is from one snapshot, so its difference from the gap at rest is noisy. A gap is at Γ. It passes over one filled level for every 20 anions, and up to as many empty ones that are spread over fewer than ten atoms. The optical permittivity is from r²SCAN in VASP.", "check_against_measurements": {"summary": "Barriers for holes were compared with 18 photoemission values from three groups, mostly of simple oxides on GaN. A change of insulator within one group's values was 0.63 eV off, against 1.03 eV for predicting no change, but among the metal oxides alone it was hardly better than predicting no change. Barriers for electrons failed the same check (1.6 eV off, no better than no change), and oxynitrides, the interface's own dipole and the other properties are unchecked.", "properties": {"barrier for holes": {"bar": "missed, with an error in a change of 0.63 eV, where 0.5 was allowed and predicting no change gives 1.03", "least_change_taken_as_resolved": "0.65 eV"}}, "failed": {"barrier for electrons": "an error in a change of 1.63 eV, against a bar of 0.50 and 1.60 for predicting no change"}}, "known_limit": "Against 12 measured cases on GaN and SiC, ten of this method's conduction edges were within about 0.8 eV, as often high as low. MgO's was about 3 eV too low, and that of an oxide of Al and Ti 1.5 eV too high. So a change in the barrier for electrons between insulators was no better than predicting none.", "caveats": ["By our own rule, a cell is partly crystallised if its cations' strongest Bragg peak is over half a perfect crystal's. Glassy ones have 0.15 to 0.4 of it, and some lie between.", "The hybrid's gaps of these glasses can miss those of real films by about 2 eV either way. Silica's is 9.9 eV against a measured 8.9 (Afanas'ev and Stesmans, 2000), and MgO's barriers on GaN are 2.3 eV for holes and 0.1 for electrons, against a measured 1.2 and 2.8 (Supardan and colleagues, 2019)."], "quench_ps": 14.7, "partly_crystallised": false, "density_g_cm3": 5.011, "optical_permittivity_zz": 2.933, "gap_ev": {"r2scan": 5.299, "hse06": 6.095, "dielectric_dependent_pbe0": 7.792, "dielectric_dependent_pbe0_with_vibrations": 7.829}, "cations": {"B": {"anions_around": 3.038, "median_bond_angstrom": 1.369}, "Hf": {"anions_around": 6.412, "median_bond_angstrom": 2.122}}, "largest_force_left_ev_angstrom": 0.025, "structure_from_learned_potential": {"lattice_angstrom": [[11.393, 0.0, 0.0], [0.0, 11.393, 0.0], [0.0, 0.0, 11.393]], "sites_fractional": [["O", 0.6579, 0.002, 0.1142], ["O", 0.2154, 0.6005, 0.5101], ["O", 0.4141, 0.8942, 0.8709], ["O", 0.5048, 0.1605, 0.0997], ["O", 0.2568, 0.5311, 0.1284], ["O", 0.7882, 0.6776, 0.7012], ["O", 0.8454, 0.197, 0.8424], ["Hf", 0.835, 0.6297, 0.8704], ["O", 0.9485, 0.5443, 0.5539], ["O", 0.8505, 0.3374, 0.9938], ["O", 0.6767, 0.3903, 0.8283], ["O", 0.1815, 0.9137, 0.2229], ["O", 0.5011, 0.2806, 0.713], ["O", 0.5995, 0.8281, 0.0361], ["B", 0.9952, 0.2408, 0.4417], ["O", 0.1413, 0.0589, 0.6788], ["Hf", 0.6611, 0.2165, 0.7892], ["B", 0.3583, 0.5705, 0.0808], ["O", 0.9979, 0.7365, 0.4411], ["O", 0.1582, 0.8658, 0.8622], ["O", 0.8632, 0.6574, 0.3036], ["Hf", 0.8109, 0.3549, 0.315], ["Hf", 0.9086, 0.6809, 0.1321], ["B", 0.9837, 0.413, 0.7678], ["Hf", 0.5007, 0.9955, 0.0011], ["O", 0.084, 0.0104, 0.0709], ["B", 0.4254, 0.996, 0.5796], ["O", 0.902, 0.0422, 0.6826], ["O", 0.7186, 0.8277, 0.2171], ["B", 0.4273, 0.2503, 0.095], ["B", 0.2285, 0.5443, 0.6141], ["B", 0.8807, 0.2304, 0.9546], ["O", 0.3635, 0.7944, 0.4004], ["O", 0.9604, 0.5265, 0.7886], ["Hf", 0.9922, 0.6914, 0.6431], ["O", 0.3723, 0.6932, 0.0597], ["B", 0.185, 0.9955, 0.3142], ["O", 0.8909, 0.5353, 0.0154], ["O", 0.9418, 0.3626, 0.6602], ["O", 0.9254, 0.9946, 0.4225], ["Hf", 0.3668, 0.79, 0.2086], ["O", 0.9418, 0.1538, 0.0256], ["B", 0.4465, 0.8698, 0.7593], ["O", 0.3855, 0.2999, 0.1945], ["O", 0.305, 0.2687, 0.3795], ["B", 0.6074, 0.4846, 0.8439], ["O", 0.2164, 0.6861, 0.2629], ["O", 0.4898, 0.9194, 0.5105], ["O", 0.0046, 0.8302, 0.1458], ["Hf", 0.2394, 0.0067, 0.816], ["B", 0.3984, 0.2551, 0.3059], ["B", 0.8846, 0.4264, 0.0661], ["B", 0.8527, 0.0771, 0.3801], ["O", 0.9154, 0.856, 0.6206], ["O", 0.381, 0.2832, 0.9855], ["O", 0.4942, 0.4958, 0.8134], ["O", 0.9913, 0.7475, 0.8139], ["Hf", 0.366, 0.3842, 0.7757], ["O", 0.0448, 0.331, 0.8262], ["O", 0.0996, 0.2687, 0.3801], ["B", 0.8409, 0.9429, 0.6623], ["B", 0.3327, 0.1931, 0.9213], ["O", 0.5597, 0.7349, 0.4645], ["O", 0.5283, 0.4215, 0.5038], ["O", 0.9008, 0.4179, 0.1831], ["O", 0.419, 0.1087, 0.5594], ["B", 0.0829, 0.9155, 0.1428], ["B", 0.1897, 0.5762, 0.8319], ["O", 0.6887, 0.5001, 0.3731], ["O", 0.3294, 0.0796, 0.961], ["O", 0.9354, 0.3623, 0.4567], ["O", 0.7818, 0.7396, 0.4638], ["O", 0.2524, 0.4853, 0.8656], ["Hf", 0.5725, 0.6452, 0.0548], ["O", 0.5838, 0.0931, 0.8804], ["B", 0.1009, 0.7622, 0.8625], ["O", 0.1295, 0.8107, 0.5969], ["Hf", 0.1818, 0.7509, 0.4342], ["O", 0.6584, 0.585, 0.9018], ["O", 0.0814, 0.0948, 0.8824], ["Hf", 0.0412, 0.975, 0.5537], ["O", 0.0169, 0.1754, 0.5455], ["O", 0.5263, 0.7945, 0.7176], ["O", 0.0614, 0.5994, 0.1538], ["Hf", 0.0045, 0.1824, 0.7301], ["O", 0.7181, 0.2646, 0.2022], ["Hf", 0.6741, 0.68, 0.3141], ["O", 0.5156, 0.7007, 0.2334], ["O", 0.4202, 0.9388, 0.1541], ["B", 0.9413, 0.4284, 0.5569], ["O", 0.676, 0.1732, 0.626], ["B", 0.468, 0.8131, 0.4589], ["O", 0.7383, 0.0596, 0.3522], ["O", 0.2911, 0.2143, 0.8126], ["O", 0.6834, 0.3097, 0.44], ["O", 0.4597, 0.5103, 0.065], ["O", 0.7243, 0.927, 0.665], ["B", 0.0331, 0.0838, 0.9921], ["B", 0.1999, 0.216, 0.3544], ["Hf", 0.5399, 0.2402, 0.5446], ["B", 0.8863, 0.7138, 0.4061], ["O", 0.8992, 0.1917, 0.3634], ["B", 0.6668, 0.8811, 0.1256], ["O", 0.1703, 0.9467, 0.4238], ["O", 0.3753, 0.9444, 0.6823], ["Hf", 0.6703, 0.7722, 0.6161], ["O", 0.7071, 0.6045, 0.1522], ["O", 0.4984, 0.2013, 0.3457], ["O", 0.2934, 0.4481, 0.6328], ["Hf", 0.6285, 0.1307, 0.239], ["B", 0.1738, 0.6036, 0.1796], ["O", 0.2038, 0.1095, 0.2934], ["O", 0.1631, 0.5962, 0.7079], ["B", 0.6272, 0.4191, 0.4414], ["O", 0.8347, 0.7499, 0.9877], ["O", 0.157, 0.6645, 0.9057]]}, "structure_after_r2scan": {"lattice_angstrom": [[11.183, 0.166, -0.013], [0.166, 11.409, 0.324], [-0.013, 0.324, 11.657]], "sites_fractional": [["O", 0.6581, 0.9951, 0.1199], ["O", 0.2233, 0.62, 0.5086], ["O", 0.4252, 0.8959, 0.8674], ["O", 0.5058, 0.1575, 0.0935], ["O", 0.2616, 0.5356, 0.142], ["O", 0.7877, 0.6805, 0.7018], ["O", 0.8496, 0.1983, 0.8515], ["Hf", 0.8393, 0.6312, 0.8715], ["O", 0.945, 0.5486, 0.5524], ["O", 0.8696, 0.3411, 0.9895], ["O", 0.6779, 0.3881, 0.8392], ["O", 0.1401, 0.9169, 0.2596], ["O", 0.5065, 0.2858, 0.7093], ["O", 0.6035, 0.8256, 0.0416], ["B", 0.9853, 0.2507, 0.453], ["O", 0.1432, 0.0646, 0.6811], ["Hf", 0.6648, 0.2206, 0.7928], ["B", 0.3646, 0.5696, 0.0912], ["O", 0.9994, 0.7376, 0.4362], ["O", 0.1595, 0.8636, 0.8506], ["O", 0.8695, 0.6413, 0.3104], ["Hf", 0.809, 0.3593, 0.3044], ["Hf", 0.899, 0.6827, 0.1342], ["B", 0.9831, 0.4116, 0.7638], ["Hf", 0.5036, 0.9934, 0.001], ["O", 0.0933, 0.9955, 0.072], ["B", 0.4272, 0.9927, 0.5797], ["O", 0.9053, 0.0297, 0.7009], ["O", 0.7359, 0.813, 0.2099], ["B", 0.4183, 0.2424, 0.0869], ["B", 0.234, 0.5585, 0.6107], ["B", 0.8915, 0.2313, 0.9579], ["O", 0.3663, 0.8028, 0.3903], ["O", 0.9615, 0.5244, 0.7869], ["Hf", 0.9866, 0.693, 0.6379], ["O", 0.3792, 0.6912, 0.0625], ["B", 0.1609, 0.0087, 0.3306], ["O", 0.8995, 0.5373, 0.0171], ["O", 0.9318, 0.3671, 0.6621], ["O", 0.9431, 0.0039, 0.4198], ["Hf", 0.3715, 0.7837, 0.2071], ["O", 0.9519, 0.1496, 0.0292], ["B", 0.4536, 0.8677, 0.7588], ["O", 0.3665, 0.2818, 0.1824], ["O", 0.3009, 0.2528, 0.3713], ["B", 0.607, 0.483, 0.8552], ["O", 0.2156, 0.6951, 0.2609], ["O", 0.4862, 0.916, 0.5101], ["O", 0.9835, 0.8354, 0.1551], ["Hf", 0.2443, 0.0057, 0.8156], ["B", 0.39, 0.2386, 0.2937], ["B", 0.8991, 0.4244, 0.0638], ["B", 0.8635, 0.0846, 0.3755], ["O", 0.9001, 0.86, 0.6082], ["O", 0.374, 0.2795, 0.9773], ["O", 0.4904, 0.4938, 0.827], ["O", 0.9896, 0.7494, 0.8036], ["Hf", 0.3674, 0.3857, 0.7761], ["O", 0.0495, 0.3249, 0.8171], ["O", 0.0986, 0.2814, 0.4074], ["B", 0.8343, 0.9452, 0.6652], ["B", 0.3312, 0.1905, 0.9147], ["O", 0.5631, 0.7373, 0.4617], ["O", 0.5228, 0.4141, 0.495], ["O", 0.9151, 0.4065, 0.1785], ["O", 0.4316, 0.107, 0.5619], ["B", 0.0651, 0.9158, 0.1589], ["B", 0.1853, 0.5733, 0.8232], ["O", 0.6842, 0.4945, 0.3695], ["O", 0.3301, 0.0764, 0.9577], ["O", 0.918, 0.3691, 0.4619], ["O", 0.7839, 0.7316, 0.4605], ["O", 0.2411, 0.4748, 0.8582], ["Hf", 0.581, 0.6404, 0.0585], ["O", 0.5876, 0.0953, 0.8834], ["B", 0.1018, 0.7618, 0.8511], ["O", 0.1215, 0.8139, 0.5919], ["Hf", 0.1777, 0.7704, 0.4271], ["O", 0.6598, 0.5807, 0.908], ["O", 0.0869, 0.0899, 0.8856], ["Hf", 0.0404, 0.9805, 0.5636], ["O", 0.9951, 0.1776, 0.5549], ["O", 0.5331, 0.791, 0.7172], ["O", 0.0613, 0.6082, 0.1564], ["Hf", 0.9999, 0.1803, 0.7331], ["O", 0.7166, 0.2736, 0.1944], ["Hf", 0.6783, 0.6727, 0.3199], ["O", 0.5237, 0.6961, 0.2338], ["O", 0.4076, 0.9347, 0.1443], ["B", 0.9303, 0.4333, 0.5576], ["O", 0.6926, 0.1852, 0.6334], ["B", 0.4677, 0.8154, 0.4539], ["O", 0.7513, 0.0615, 0.3417], ["O", 0.2947, 0.2135, 0.8054], ["O", 0.6756, 0.2984, 0.4237], ["O", 0.4682, 0.5062, 0.0788], ["O", 0.7145, 0.9366, 0.6649], ["B", 0.0424, 0.0763, 0.9952], ["B", 0.1856, 0.2202, 0.3587], ["Hf", 0.5475, 0.2375, 0.5493], ["B", 0.8904, 0.7029, 0.4048], ["O", 0.9016, 0.2024, 0.3643], ["B", 0.6738, 0.8746, 0.1261], ["O", 0.1821, 0.9648, 0.4418], ["O", 0.376, 0.9416, 0.6811], ["Hf", 0.6755, 0.7816, 0.6097], ["O", 0.7174, 0.5965, 0.1583], ["O", 0.4962, 0.1875, 0.3299], ["O", 0.3047, 0.4628, 0.6329], ["Hf", 0.6334, 0.1338, 0.23], ["B", 0.1749, 0.6111, 0.1855], ["O", 0.1636, 0.122, 0.2952], ["O", 0.1607, 0.6016, 0.7011], ["B", 0.6205, 0.409, 0.4308], ["O", 0.8317, 0.7489, 0.9823], ["O", 0.1596, 0.661, 0.8942]]}, "run_times": ["r²SCAN and HSE06 on the channel's crystal in our DFT code (8 atoms): 8 s on 16 vCPUs (Intel Xeon).", "melt, quench and vibrations of the glass with PET-MAD, 6 runs (116 atoms): 936 to 1,379 s each on 4 vCPUs (Intel Xeon).", "r²SCAN relaxation of the glass in our DFT code, 6 runs (116 atoms): 225 to 926 s each on 16 vCPUs (AMD EPYC).", "levels of the glass in our DFT code, once with HSE06 and twice with dielectric-dependent PBE0, 6 runs (116 atoms): 407 to 708 s each on 16 vCPUs (AMD EPYC, Intel Xeon).", "melt and quench of the insulator on the channel with PET-MAD, 10 runs (288 atoms): 691 to 1,654 s each on 16 vCPUs (AMD EPYC, Intel Xeon).", "r²SCAN relaxation of the stack in our DFT code, 10 runs (384 atoms): 227 to 401 s each on 16 vCPUs (Intel Xeon)."]}